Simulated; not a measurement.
{"formula": "Ba(BF4)(PF6)", "space_group": "P-62m", "property": "lattice thermal conductivity", "of": {"temperature_K": 300}, "method": {"name": "harmonic phonons by finite displacements in r²SCAN", "program": "Our DFT code for the forces and phonopy 4.13 for the interpolation, with our own scripts for the force constants and sums", "known_error": "In our tests of r²SCAN, 11 of 136 crystals with a measured structure had an imaginary mode, and in 7 crystals whose lowest mode was at 20i to 73i cm⁻¹, VASP's lay within 9 cm⁻¹ of it."}, "notes": ["The remaining notes are on the crystal's structure and ground state.", "The gap of a halide in r²SCAN is typically 25 to 35% too narrow, by our tests."], "caution": "Some of these results are doubtful; see the notes after them.", "values": {"conductivity_W_per_m_K": null}, "structure": {"cell": {"a": 10.407, "c": 6.171}, "sites": [["Ba", "1a", 0, 0, 0], ["Ba", "2d", "1/3", "2/3", 0.5], ["B", "3g", 0.2486, 0, 0.5], ["P", "3f", 0.5623, 0, 0], ["F", "3f", 0.4098, 0, 0], ["F", "3f", 0.7174, 0, 0], ["F", "6i", 0.1717, 0, 0.3148], ["F", "6k", 0.1264, 0.39, 0.5], ["F", "12l", 0.1276, 0.6276, 0.1861]], "relaxed_in": "r²SCAN", "starting_structure": "a calculated one from the Materials Project"}, "ground_state": {"method": "r²SCAN", "program": "our DFT code", "energy_above_hull_meV_per_atom": 0, "magnetic_order": "none"}, "notes_on_the_results": {"notes": ["No conductivity was calculated, since the Boltzmann equation needs every phonon to be real.", "There are imaginary modes at 4 of the 4 wavevectors that were calculated. The lowest calculated mode is 40i cm⁻¹ at L. It has 99% of its kinetic energy on F. F moves furthest. So the crystal would distort at 0 K, unless zero-point motion prevents it. Heat can make such a structure stable, which harmonic phonons can't show."]}, "run_times": {"this_property": ["Our DFT code, r²SCAN single point (39 atoms, 48 k-points): 66 s on 4 vCPUs (AMD EPYC).", "Our DFT code, r²SCAN single point, 105 runs: from 25 s (39 atoms, 48 k-points) to 76 s (78 atoms, 24 k-points) on 16 vCPUs, summing to 90 min.", "Our DFT code, r²SCAN DFPT permittivity and Born charges with their ground state (39 atoms, 36 k-points, further k-points of its own for the field's response): 26 s on 16 vCPUs (AMD EPYC).", "phonopy, phonon spectrum and thermal properties from given force constants (39 atoms): 16 s on 4 vCPUs (Intel Xeon).", "phonopy, phonon density of states from given force constants (39 atoms): 3 s on 4 vCPUs (Intel Xeon).", "Together these used 24 vCPU-hours."]}}